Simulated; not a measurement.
{"formula": "PbBi2S4", "space_group": "Pnma", "property": "the elastic constants, and the bulk, shear and Young's moduli", "method": {"name": "small strains, starting from the crystal as relaxed in MS2", "program": "VASP 6.6.1", "run_in": "MS2", "as_run": ["VASP strained the relaxed crystal, in MS2."], "by_quantity": ["bulk modulus: MS2, Hill's mean"], "in_general": "The cell is strained slightly along each independent direction, its atoms are relaxed, and the elastic constants are read from the stresses, in the ground state's own method and magnetic order. The moduli are Hill's means for a dense polycrystal at 0 K. They say how a perfect crystal gives at first, and nothing of when it yields or breaks. Our DFT code, VASP or ABINIT gives the forces and stresses, and our own scripts fit the constants to them. Outside our DFT code they also relax the atoms, and they correct VASP's stress for its cutoff."}, "notes": ["VASP strained the relaxed crystal, in MS2."], "caution": "Some of these results are doubtful; see the notes after them.", "values": {"bulk_modulus_in_GPa": 27, "shear_modulus_in_GPa": 20, "Young's_modulus_in_GPa": 47}, "structure": {"cell": {"a": 11.793, "b": 4.064, "c": 14.568}, "sites": [["Pb", "4c", 0.2438, 0.25, 0.1536], ["Bi", "4c", 0.0686, 0.25, 0.8927], ["Bi", "4c", 0.0971, 0.25, 0.3993], ["S", "4c", 0.0148, 0.25, 0.2138], ["S", "4c", 0.0572, 0.25, 0.5904], ["S", "4c", 0.2645, 0.25, 0.8009], ["S", "4c", 0.3402, 0.25, 0.514]], "relaxed_in": "MS2", "starting_structure": "a measured one from the Crystallography Open Database"}, "notes_on_the_results": {"notes": ["Elastic constants in GPa (atoms relaxed under strains of about 1%, x along a and y in the plane of a and b): C₁₁ = 29.1, C₁₂ = 27.9, C₁₃ = −2.7, C₂₂ = 95.0, C₂₃ = 42.0, C₃₃ = 72.0, C₄₄ = 37.9, C₅₅ = 14.2, C₆₆ = 22.9.", "A polycrystal, by Hill's mean: bulk modulus 26.6 GPa, shear modulus 19.7 GPa, Young's modulus 47.4 GPa, Poisson's ratio 0.20. The crystal is so anisotropic that the mean is only a rough guide, since Reuss's and Voigt's bounds put the bulk modulus between 16.4 and 36.7 GPa and the shear modulus between 15.8 and 23.6 GPa."]}, "run_times": {"this_calculation": ["The learned potential PET-OMat, finite-difference Hessian to precondition DFT's relaxation, 7 runs (28 atoms): 11 to 14 s each on 4 vCPUs, summing to 93 s.", "VASP, MS2 relaxation in a fixed cell for the elastic constants, 7 runs (28 atoms, 32 k-points): from 19 min (3 steps) to 43 min (4 steps) on 16 vCPUs (AMD EPYC), summing to 3.8 h.", "Together these used 61 vCPU-hours."]}}